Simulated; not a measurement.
{"formula": "Zr3TiO8", "space_group": "I-42m", "property": "second-order optical susceptibility", "method": {"name": "r²SCAN perturbation theory to third order, for the electrons at low frequency with the ions held", "program": "The DFT code, with our own scripts for the figures over directions", "known_error": "In our tests on 17 crystals with gaps over 1.5 eV in r²SCAN, a main entry was typically 15% from the one measured with infrared light and at worst 3 times it, in NaNO₂, and small entries were far rougher."}, "notes": ["The response has local fields but no excitons, and keeps r²SCAN's own gap, which is about 4.0 eV on its k-mesh, though a mesh can miss the band edges.", "d is half of χ⁽²⁾, in Voigt's notation with x, y and z along a, b and c. Symmetry, and Kleinman's at low frequency, gives the entries that aren't listed, and all change sign in the inverted crystal.", "A powder's d is Kurtz and Perry's root mean square over orientations, which ignores phase matching. The largest d is a size, without its sign.", "Miller's ratio is the powder's d over the cube of the mean linear susceptibility.", "A direction in square brackets is a lattice vector's.", "The remaining notes are on the crystal's structure and ground state.", "In a wide-gap oxide of Ti, V, Nb, Ta, Mo or W, the gap in r²SCAN is typically 0 to 15% below the measured edge of absorption, by our tests."], "caution": "The crystal's structure or ground state is in some doubt; see the notes after the results.", "values": {"powder_d_pm_per_V": 0.3, "largest_d_with_pump_and_harmonic_polarised_alike_pm_per_V": 0.41, "light_polarised_for_that_d": "along [221]", "d_pm_per_V": {"d14": -0.35}, "refractive_indices_for_light_polarised": {"across c": 2.338, "along c": 2.196}, "miller_ratio_pm_per_V": 0.004}, "structure": {"cell": {"a": 5.041, "c": 10.462}, "sites": [["Zr", "2a", 0, 0, 0], ["Zr", "4d", 0, 0.5, 0.25], ["Ti", "2b", 0, 0, 0.5], ["O", "8i", 0.2073, 0.2073, 0.1572], ["O", "8i", 0.2222, 0.2222, 0.4085]], "relaxed_in": "r²SCAN", "starting_structure": "a calculated one from the Materials Project"}, "ground_state": {"method": "r²SCAN", "program": "dft", "energy_above_hull_meV_per_atom": 22, "magnetic_order": "none"}, "notes_on_the_results": {"notes": ["The remaining notes are on the crystal's structure and ground state.", "In a separate calculation of its elastic constants at 0 K, a strain lowered the structure's energy, so it came out mechanically unstable. These values are for it undistorted."]}, "run_times": {"this_property": ["r²SCAN DFPT Raman tensors and χ⁽²⁾ with their ground state (12 atoms, 3×3×3 k-mesh, 4×4×4 k-mesh for the density and further k-points of its own for the field's response): 55 s on 16 vCPUs (Intel Xeon)."]}}